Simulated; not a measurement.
{"formula": "Sc4ZnGaAl2", "space_group": "R-3m", "property": "optical response and colour of a metal", "method": {"name": "r²SCAN", "program": "dft", "known_error": "In our tests on 21 metals, its reflectance near 633 nm missed the measured one by 4 percentage points in the median, but by 19 to 28 in copper, TiN and AuAl₂, and in an earlier test by 38 in VN."}, "notes": ["The spectrum is that of independent particles, without local fields or spin–orbit coupling. The free electrons' damping isn't calculated, but taken as 0.1 eV. The transitions between bands are smeared by 0.1 eV, and their lifetimes, which would smooth peaks and dips, are left out.", "A reflectance is a flat surface's at normal incidence, and the colour is that of its mirror reflection in daylight. They and ε are means over polarisations. The film is free-standing and has that mean ε, and the sunlight is AM1.5G. The sphere is far smaller than the wavelength, and a value for a range is a mean over photon energy.", "The lowest plasmon is taken as the first energy at which ε₁ rises through zero with an ε₂ under 2, or under 5 if that zero is sharp. The strongest peak of energy loss can lie far higher. Over 8 eV ε₁ often grazes zero, so the plasmon can be many eV wide, and another zero could have counted. Its energy hasn't been tested against measurement."], "structure": {"cell": {"a": 4.745, "c": 23.261}, "sites": [["Sc", "6c", 0, 0, 0.1249], ["Sc", "6c", 0, 0, 0.375], ["Zn", "3a", 0, 0, 0], ["Ga", "3b", 0, 0, 0.5], ["Al", "6c", 0, 0, 0.2518]], "relaxed_in": "r²SCAN", "starting_structure": "a calculated one from the Alexandria database"}, "values": {"unscreened_plasma_energy_of_free_electrons_eV": 3.52, "least_unscreened_plasma_energy_over_polarisations_eV": 3.36, "polarisation_of_plasmon_and_onset": "none, as they are those of the mean ε", "lowest_plasmon_eV": 14.16, "interband_onset_eV": null, "reflectance_percent": {"450 nm": 53, "550 nm": 58, "633 nm": 59, "650 nm": 60}, "permittivity_at_633_nm": {"ε1": -0.74, "ε2": 27}, "interband_ε2": {"0.5 eV": 1.9, "0.75 eV": 7.7, "1 eV": 12, "1.25 eV": 20, "1.5 eV": 38, "2 eV": 26, "3 eV": 15, "5 eV": 6.5}, "plasmonic_quality_−ε1/ε2_at_633_nm": 0.03, "colour_CIELAB": {"L*": 81, "a*": -1, "b*": 4, "C*": 4}, "sunlight_absorbed_by_an_opaque_piece_percent": 45, "daylight_through_a_10_nm_film_percent": 19, "width_of_hyperbolic_range_eV": 0.0, "absorption_of_a_small_sphere_in_water_um2_per_um3": {"400 to 700 nm": 14, "700 to 1350 nm": 2.8}, "mean_interband_ε2_from_800_to_2500_nm": 16}, "ground_state": {"method": "r²SCAN", "program": "dft", "energy_above_hull_meV_per_atom": 26, "magnetic_order": "none"}, "notes_on_the_results": {"notes": ["The free electrons' plasma energy is 3.52 eV (3.6 across c and 3.4 along c). The mean ε₁ first rises through zero at 0.64 eV, but with an ε₂ of 9.1 that is too damped to count as a plasmon. The lowest zero that is sharp, or has little loss, is the plasmon at 14.16 eV.", "Up to 8 eV, the mean ε₂ of the transitions between bands has local peaks of 39 at 1.6 eV and 11 at 6.1 eV. It is already over 1 at 0.3 eV, the lowest energy that is looked at, so no onset is given. A clear window, in which it stays under 1 just above the plasmon, is looked for only where the plasmon lies under 5 eV.", "Between 0.5 and 5 eV, a small sphere of it in water absorbs with its most prominent peak at 4.84 eV, where its cross-section for each volume is 69 μm² per μm³ and ε is −1.1 + 6.5i. The sphere's plasmon needs ε₁ near −3.5 and a small ε₂.", "From 1.83 eV to 1.90 eV, ε₁ is negative for one polarisation and positive for another. But to count as hyperbolic it has to be larger in size than ε₂ in both, and no such range is 0.05 eV wide. Within that stretch it comes nearest at 1.86 eV, where ε is 0.69 + 31i across c and −0.56 + 31i along c."]}, "run_times": {"this_property": ["r²SCAN single point with independent-particle optics (8 atoms, 500 k-points, 104 bands, k·p interpolation between the k-points): 69 s on 4 vCPUs (AMD EPYC)."]}}